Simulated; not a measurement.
{"formula": "Ca2AsI", "space_group": "R-3m", "property": "dielectric response", "method": {"name": "r²SCAN perturbation theory for the field, and r²SCAN+rVV10 finite displacements for the vibrations, at 0 K", "program": "dft", "known_error": "In our tests against measurements, in r²SCAN, electronic permittivities of main-group and closed-shell compounds were typically 4% too high (65 crystals), and static ones under 20 were 4% off (85, mostly measured at room temperature)."}, "notes": ["The indices and the reflectance, at normal incidence, hold well below the gap and above the vibrations, and the polarisability is by Clausius and Mossotti's relation. A single permittivity is a mean over directions, and the single index and the reflectance follow from the mean electronic permittivity. The principal indices are listed lowest first, and the birefringence is their spread.", "Tensors have x along a and y in the plane of a and b, and a Born tensor is that of the atom at its site's listed position, with a row for each direction of the field.", "The listed frequencies are harmonic, at Γ and transverse, with each degenerate set given once. Stability away from Γ wasn't calculated.", "The values leave out spin–orbit coupling.", "The remaining notes are on the crystal's structure and ground state.", "The gap in r²SCAN+rVV10 is typically 20 to 30% too narrow, by our tests."], "structure": {"cell": {"a": 4.361, "c": 22.166}, "sites": [["Ca", "6c", 0, 0, 0.2683], ["As", "3a", 0, 0, 0], ["I", "3b", 0, 0, 0.5]], "relaxed_in": "r²SCAN+rVV10", "starting_structure": "a measured one from the Crystallography Open Database"}, "values": {"static_permittivity": 11.2, "electronic_permittivity": 5.67, "ionic_permittivity": 5.56, "refractive_index": 2.38, "principal_refractive_indices": [2.315, 2.413, 2.413], "birefringence": 0.098, "reflectance_below_the_gap": 0.167, "electronic_polarisability_Å3_per_formula_unit": 17.7, "static_permittivity_tensor": [[11.9, 0, 0], [0, 11.9, 0], [0, 0, 10.0]], "electronic_permittivity_tensor": [[5.82, 0, 0], [0, 5.82, 0], [0, 0, 5.36]], "born_charges_e": [{"site": "Ca", "mean": 2.2, "tensor": [[2.29, 0, 0], [0, 2.29, 0], [0, 0, 2.01]]}, {"site": "As", "mean": -2.93, "tensor": [[-3.24, 0, 0], [0, -3.24, 0], [0, 0, -2.31]]}, {"site": "I", "mean": -1.47, "tensor": [[-1.34, 0, 0], [0, -1.34, 0], [0, 0, -1.71]]}], "infrared_active_frequencies_cm-1": [65, 100, 187, 198], "permittivity_that_each_adds": [1.27, 0.58, 0.97, 2.74], "other_optical_frequencies_cm-1": [162, 237], "highest_polar_longitudinal_frequency_cm-1": 259}, "ground_state": {"method": "r²SCAN+rVV10", "program": "dft", "energy_above_hull_meV_per_atom": 0, "magnetic_order": "none"}, "notes_on_the_results": {"notes": ["Of the 5.56 that the ions add to the mean permittivity, 2.74 comes from the vibration at 198 cm⁻¹ (kinetic energy 50% Ca and 50% As), 1.27 from that at 65 cm⁻¹ (55% I, 24% As and 21% Ca) and 0.97 from that at 187 cm⁻¹ (52% As and 48% Ca). The polar vibrations' mean frequency, weighted by what each adds and taken over inverse squares, is 110 cm⁻¹.", "The lowest optical vibration's kinetic energy is 55% I, 24% As and 21% Ca, and the highest one's 100% Ca.", "The structure's symmetry forbids piezoelectricity."]}, "run_times": {"this_property": ["r²SCAN+rVV10 finite-difference Γ-point phonons with their ground state (4 atoms, 108 k-points): 19 s on 4 vCPUs (AMD EPYC).", "r²SCAN DFPT permittivity and Born charges with their ground state (4 atoms, 108 k-points, further k-points of its own for the field's response): 33 s on 4 vCPUs (Intel Xeon Platinum 8375C).", "Together these used 3.5 vCPU-minutes."]}}